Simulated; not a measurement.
{"formula": "TlSCN", "space_group": "Pbcm", "property": "electronic permittivity and Born charges", "method": {"name": "HSE06 perturbation theory, with the ions held, on the structure from r²SCAN", "program": "dft", "known_error": "In our tests of HSE06 on 19 crystals without moments, the electronic permittivity was typically 2% from the measured one, and at worst 35% too low."}, "notes": ["The indices and the reflectance, at normal incidence, hold well below the gap and above the vibrations, and the polarisability is by Clausius and Mossotti's relation. A single permittivity is a mean over directions, and the single index and the reflectance follow from the mean electronic permittivity. The principal indices are listed lowest first, and the birefringence is their spread.", "Tensors have x along a and y in the plane of a and b, and a Born tensor is that of the atom at its site's listed position, with a row for each direction of the field.", "The structure's stability wasn't tested in HSE06.", "The values leave out spin–orbit coupling.", "The remaining notes are on the crystal's structure and ground state.", "The gap in r²SCAN is typically 20 to 30% too narrow, by our tests.", "With spin–orbit coupling a gap in r²SCAN is usually too narrow, so it needn't be nearer the real one than the gap without."], "values": {"electronic_permittivity": 4.28, "refractive_index": 2.07, "principal_refractive_indices": [1.932, 2.106, 2.163], "birefringence": 0.231, "reflectance_below_the_gap": 0.121, "electronic_polarisability_Å3_per_formula_unit": 10.8, "electronic_permittivity_tensor": [[4.43, 0, 0], [0, 4.68, 0], [0, 0, 3.73]], "born_charges_e": [{"site": "Tl", "mean": 1.95, "tensor": [[1.98, 0, 0], [0, 2.01, 0.07], [0, -0.11, 1.87]]}, {"site": "C", "mean": 1.0, "tensor": [[1.57, 2.08, 0], [2.15, 1.75, 0], [0, 0, -0.31]]}, {"site": "N", "mean": -1.73, "tensor": [[-2.12, -0.8, 0], [-0.96, -2.16, 0], [0, 0, -0.9]]}, {"site": "S", "mean": -1.23, "tensor": [[-1.43, -0.49, 0], [-0.39, -1.6, 0], [0, 0, -0.66]]}]}, "structure": {"cell": {"a": 6.81, "b": 6.78, "c": 7.526}, "sites": [["Tl", "4c", 0.2083, 0.25, 0], ["C", "4d", 0.2382, 0.7193, 0.25], ["N", "4d", 0.118, 0.5937, 0.25], ["S", "4d", 0.4032, 0.8936, 0.25]], "relaxed_in": "r²SCAN", "starting_structure": "a calculated one from the Materials Cloud three-dimensional crystals database, as copied in the data set Massive Atomic Diversity"}, "ground_state": {"method": "r²SCAN", "program": "dft", "energy_above_hull_meV_per_atom": 165, "magnetic_order": "none"}, "run_times": {"this_property": ["HSE06 single point (16 atoms, 3×3×3 k-mesh): 11 s on 16 vCPUs (AMD EPYC).", "HSE06 DFPT permittivity and Born charges with their ground state (16 atoms, 3×3×3 k-mesh, further k-points of its own for the field's response): 33 s on 32 vCPUs (AMD EPYC).", "Together these used 21 vCPU-minutes."]}}